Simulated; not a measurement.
{"formula": "TiPt8Cu2", "space_group": "C2/m", "property": "optical response and colour of a metal", "method": {"name": "r²SCAN", "program": "dft", "known_error": "In our tests on 21 metals, its reflectance near 633 nm missed the measured one by 4 percentage points in the median, but by 19 to 28 in copper, TiN and AuAl₂, and in an earlier test by 38 in VN."}, "notes": ["The spectrum is that of independent particles, without local fields or spin–orbit coupling. The free electrons' damping isn't calculated, but taken as 0.1 eV. The transitions between bands are smeared by 0.1 eV, and their lifetimes, which would smooth peaks and dips, are left out.", "A reflectance is a flat surface's at normal incidence, and the colour is that of its mirror reflection in daylight. They and ε are means over polarisations. The film is free-standing and has that mean ε, and the sunlight is AM1.5G. The sphere is far smaller than the wavelength, and a value for a range is a mean over photon energy.", "The lowest plasmon is taken as the first energy at which ε₁ rises through zero with an ε₂ under 2, or under 5 if that zero is sharp."], "values": {"unscreened_plasma_energy_of_free_electrons_eV": 2.96, "least_unscreened_plasma_energy_over_polarisations_eV": 2.77, "polarisation_of_plasmon_and_onset": "in the direction in which the crystal conducts best", "lowest_plasmon_eV": null, "interband_onset_eV": null, "reflectance_percent": {"450 nm": 64, "550 nm": 70, "633 nm": 69, "650 nm": 69}, "permittivity_at_633_nm": {"ε1": -12, "ε2": 37}, "interband_ε2": {"0.5 eV": 112, "0.75 eV": 82, "1 eV": 72, "1.25 eV": 60, "1.5 eV": 49, "2 eV": 36, "3 eV": 17, "5 eV": 5.5}, "plasmonic_quality_−ε1/ε2_at_633_nm": 0.32, "colour_CIELAB": {"L*": 87, "a*": -1, "b*": 4, "C*": 4}, "sunlight_absorbed_by_an_opaque_piece_percent": 31, "daylight_through_a_10_nm_film_percent": 13, "width_of_hyperbolic_range_eV": 0.0, "absorption_of_a_small_sphere_in_water_um2_per_um3": {"400 to 700 nm": 10, "700 to 1350 nm": 2.7}, "mean_interband_ε2_from_800_to_2500_nm": 72}, "structure": {"cell": {"a": 13.916, "b": 3.91, "c": 6.168, "beta": 106.35}, "sites": [["Ti", "2a", 0, 0, 0], ["Pt", "4i", 0.0952, 0, 0.4476], ["Pt", "4i", 0.1816, 0, 0.9176], ["Pt", "4i", 0.3641, 0, 0.8166], ["Pt", "4i", 0.453, 0, 0.2736], ["Cu", "4i", 0.2741, 0, 0.3674]], "relaxed_in": "r²SCAN", "starting_structure": "a calculated one from the Alexandria database"}, "ground_state": {"method": "r²SCAN", "program": "dft", "energy_above_hull_meV_per_atom": 53, "magnetic_order": "none"}, "notes_on_the_results": {"notes": ["The free electrons' plasma energy is 2.96 eV (3.1 along b, 3.0 perpendicular to the bc plane and 2.8 along c). The plasmon is given for light polarised in the direction in which the crystal conducts best. That polarisation's ε₁ first rises through zero at 0.62 eV, but with an ε₂ of 84 that is too damped to count as a plasmon. That polarisation has no plasmon up to 24 eV.", "For light polarised in the direction in which the crystal conducts best, the ε₂ of the transitions between bands is already over 1 at 0.3 eV, the lowest energy that is looked at, so no onset is given.", "At 633 nm, depending on the polarisation, the reflectance runs from 66 to 71%, a contrast of 4 points by the unrounded values.", "The absorption of a small sphere of it in water has no strong, clear peak between 0.5 and 5 eV, but rises to 97 μm² per μm³ by 5 eV. The sphere's plasmon needs ε₁ near −3.5 and a small ε₂.", "From 0.53 eV to 1.30 eV, ε₁ is negative for one polarisation and positive for another, and that is the widest of several such stretches. But to count as hyperbolic it has to be larger in size than ε₂ in both, and no such range is 0.05 eV wide. Within that stretch it comes nearest at 0.97 eV, where ε is −11 + 79i at 4° from a and 9.5 + 70i along b."]}, "run_times": {"this_property": ["r²SCAN single point with independent-particle optics (11 atoms, 432 k-points, 193 bands, k·p interpolation between the k-points): 2.3 min on 16 vCPUs (Intel Xeon)."]}}